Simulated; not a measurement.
{"material": "amorphous Si₅₄B₂₈Ca₁₈ oxide", "family": "silicate glasses and oxynitrides", "design": {"base": "Si", "second": "B", "second_percent": 28, "third": "Ca", "third_percent": 18, "fourth": null, "fourth_percent": 0, "nitrogen": 0}, "nominal_atomic_percent": {"B": 10.45, "Ca": 6.72, "O": 62.69, "Si": 20.15}, "method": "One cell of this glass, which learned potentials quenched from the melt and DFT then relaxed. One cell's values scatter about the glass's. Springs kept the hot anions from pairing. So fast a quench leaves more disorder than a real glass has, and the composition may really crystallise or unmix. VASP then calculated the cells in r²SCAN+rVV10 at one k-point, without spin. A cell counts as relaxed if no force is over 0.15 eV/Å. A learned potential proposes how the ions follow a strain or a field, and directions in which it slides are pinned. That can leave one cell's modulus a fifth too high. The moduli are Voigt's averages, an upper bound. Neighbours are counted within 1.32 times the cation's usual distance to its three nearest anions, and their means are over the cations. The mean bond length averages each kind of bond's median. The formation energy is from the elements' crystals and molecules, whose runs had their own cutoff and k-meshes, with no correction. The electrons' responses are plain r²SCAN's. The spectrum is of independent electrons on a finer mesh, with the empty bands raised by HSE06's shift. Tauc's line is fitted where α is 30,000 to 200,000 per cm, and no gap is given where it ends well below the cells' lowest transitions. The index is at 633 nm, from ε∞ in a finite field, with that spectrum's dispersion.", "check_against_measurements": {"summary": "Against measurements on dense films and bulk glasses of oxides and oxynitrides, this method's mean error, and its root-mean-square error in a change, were: density 1% low and 5% (45 cases); Young's modulus 18% low and 21% (29 cases); index 1% high and 3% (34 cases); dielectric constant κ 3% low and 37% (76 cases); Tauc gap 13% low and 23% (31 cases, and 1 with no value). Over amorphous materials of all sorts, they were 1% high and 2% for 50 bond lengths, and 1% high and 13% for 53 coordination numbers. No formation energy or thermal conductivity was compared.", "properties": {"density": {"bar": "met", "least_change_taken_as_resolved": "12%"}, "Young's modulus": {"bar": "missed, with an error in a change of 21% (23% among films), against a bar of 11% and 64% for predicting no change", "least_change_taken_as_resolved": "26%"}, "refractive index": {"bar": "missed, with an error in a change of 4.1% among films, against a bar of 3.5% and 19% for predicting no change", "least_change_taken_as_resolved": "7%"}, "dielectric constant κ": {"bar": "missed, with an error in a change of 37% (45% among films), against a bar of 15% and 90% for predicting no change", "least_change_taken_as_resolved": "57%"}, "Tauc gap": {"bar": "missed, with an error in a change of 23%, against a bar of 9% and 39% for predicting no change", "least_change_taken_as_resolved": "26%"}, "mean bond length": {"bar": "missed, with an error in a change of 2.7% among films, against a bar of 2% and 22% for predicting no change", "least_change_taken_as_resolved": "4%"}, "mean coordination number": {"bar": "missed, with an error in a change of 13% (15% among films), against a bar of 10% and 69% for predicting no change", "least_change_taken_as_resolved": "17%"}}}, "atoms_in_the_cell": {"B": 10, "Ca": 7, "O": 62, "Si": 20}, "density_g_per_cm3": 2.243, "youngs_modulus_gpa": 59.126, "mean_coordination": 4.081, "mean_bond_length_angstrom": 1.774, "formation_energy_ev_per_atom": -2.949, "static_dielectric_constant": 4.91, "refractive_index": 1.5, "tauc_gap_ev": 7.056, "bulk_modulus_gpa": 40.842, "shear_modulus_gpa": 23.487, "electronic_dielectric_constant": 2.223, "hse06_gap_between_levels_at_gamma_ev": 6.136, "failures": [], "structure_from_the_learned_potential": {"cubic_cell_side_angstrom": 11.308, "positions_angstrom": {"B": [[3.425, 3.648, 6.727], [11.078, 9.85, 8.948], [8.684, 5.985, 6.669], [1.276, 4.917, 7.333], [9.914, 8.156, 5.81], [11.027, 3.338, 6.673], [4.11, 11.306, 3.389], [10.48, 5.577, 2.067], [4.45, 6.788, 10.464], [0.774, 1.382, 0.275]], "Ca": [[6.142, 4.765, 8.341], [2.266, 6.433, 2.329], [10.877, 8.659, 1.062], [8.057, 6.871, 11.225], [0.85, 6.935, 9.681], [3.547, 6.717, 6.647], [9.534, 4.369, 9.285]], "O": [[0.457, 5.047, 1.787], [9.329, 2.127, 1.92], [8.427, 0.028, 0.719], [8.362, 3.251, 4.123], [4.086, 7.014, 0.62], [3.042, 0.954, 8.59], [7.175, 10.17, 2.74], [7.496, 10.247, 7.109], [5.079, 4.01, 0.724], [11.019, 0.552, 0.565], [3.426, 9.644, 0.45], [4.346, 4.595, 6.9], [0.193, 9.262, 10.051], [9.166, 7.365, 6.825], [3.47, 2.94, 10.163], [6.075, 10.097, 0.448], [9.904, 6.444, 1.256], [11.213, 4.53, 7.388], [4.29, 5.412, 10.001], [1.81, 9.243, 5.313], [0.29, 4.766, 10.394], [7.313, 4.833, 10.635], [8.18, 5.463, 7.744], [0.239, 11.036, 8.371], [5.508, 0.696, 7.6], [2.837, 11.238, 3.888], [1.848, 0.904, 10.925], [9.231, 1.968, 10.506], [5.764, 7.308, 10.209], [2.538, 4.607, 0.617], [9.995, 5.09, 3.254], [6.711, 2.283, 10.985], [8.465, 8.802, 0.854], [6.886, 1.507, 2.862], [4.422, 0.553, 10.781], [1.572, 7.681, 0.482], [3.434, 10.95, 6.419], [5.636, 9.638, 8.771], [11.082, 7.639, 5.461], [10.075, 9.212, 8.161], [7.794, 0.135, 4.869], [11.193, 2.184, 7.371], [9.284, 9.262, 5.368], [0.681, 2.678, 0.681], [5.573, 7.161, 7.595], [9.736, 0.269, 6.51], [9.858, 6.812, 9.466], [7.411, 0.334, 9.331], [7.734, 2.946, 8.601], [2.263, 6.79, 4.641], [7.394, 3.855, 1.769], [4.321, 0.125, 2.045], [8.831, 5.503, 5.428], [5.215, 11.267, 4.206], [3.761, 2.318, 6.468], [7.729, 8.156, 8.99], [2.053, 3.919, 6.751], [3.373, 7.671, 9.816], [0.976, 0.364, 5.829], [0.729, 8.148, 3.017], [1.684, 6.1, 7.761], [10.571, 3.434, 5.39]], "Si": [[9.489, 4.319, 4.551], [1.143, 7.953, 4.543], [3.185, 1.344, 10.132], [9.218, 7.876, 8.48], [8.584, 10.614, 5.986], [3.026, 8.155, 0.036], [6.649, 3.776, 0.33], [7.721, 1.873, 9.755], [3.948, 0.926, 7.249], [4.604, 10.739, 0.611], [6.748, 0.109, 3.662], [0.927, 4.258, 0.429], [3.845, 4.246, 11.035], [7.991, 2.668, 2.676], [9.511, 1.185, 0.613], [7.548, 10.05, 1.157], [6.088, 8.066, 8.786], [6.504, 10.894, 8.222], [11.216, 0.589, 7.035], [2.243, 10.787, 5.347]]}}, "structure_relaxed_by_dft": {"cubic_cell_side_angstrom": 11.287, "positions_angstrom": {"B": [[3.404, 3.631, 6.711], [11.072, 9.851, 8.953], [8.671, 5.985, 6.662], [1.27, 4.933, 7.313], [9.897, 8.147, 5.808], [11.013, 3.352, 6.667], [4.094, 0.011, 3.375], [10.452, 5.565, 2.056], [4.444, 6.77, 10.445], [0.772, 1.374, 0.277]], "Ca": [[6.144, 4.74, 8.326], [2.268, 6.396, 2.334], [10.85, 8.629, 1.069], [8.037, 6.857, 11.204], [0.847, 6.928, 9.658], [3.567, 6.687, 6.646], [9.528, 4.358, 9.259]], "O": [[0.454, 5.042, 1.765], [9.321, 2.128, 1.926], [8.4, 0.033, 0.728], [8.338, 3.258, 4.128], [4.08, 6.993, 0.626], [3.015, 0.934, 8.557], [7.142, 10.147, 2.736], [7.473, 10.22, 7.085], [5.068, 3.987, 0.714], [11.0, 0.537, 0.575], [3.413, 9.617, 0.447], [4.336, 4.563, 6.914], [0.213, 9.251, 10.051], [9.144, 7.371, 6.825], [3.475, 2.927, 10.112], [6.059, 10.064, 0.435], [9.862, 6.429, 1.249], [11.188, 4.553, 7.38], [4.287, 5.398, 9.971], [1.775, 9.233, 5.284], [0.29, 4.754, 10.351], [7.294, 4.82, 10.596], [8.166, 5.455, 7.734], [0.242, 11.043, 8.383], [5.494, 0.704, 7.593], [2.817, 11.229, 3.873], [1.852, 0.903, 10.91], [9.229, 1.961, 10.488], [5.757, 7.298, 10.199], [2.532, 4.589, 0.598], [9.985, 5.073, 3.245], [6.712, 2.271, 10.963], [8.453, 8.783, 0.849], [6.871, 1.513, 2.846], [4.422, 0.546, 10.74], [1.561, 7.639, 0.487], [3.434, 10.907, 6.394], [5.618, 9.622, 8.759], [11.059, 7.608, 5.467], [10.067, 9.211, 8.163], [7.794, 0.143, 4.851], [11.171, 2.206, 7.384], [9.29, 9.264, 5.359], [0.664, 2.672, 0.672], [5.585, 7.139, 7.583], [9.713, 0.286, 6.527], [9.843, 6.802, 9.454], [7.415, 0.32, 9.313], [7.733, 2.928, 8.569], [2.263, 6.766, 4.649], [7.39, 3.861, 1.761], [4.311, 0.125, 2.03], [8.836, 5.512, 5.421], [5.198, 11.267, 4.199], [3.716, 2.297, 6.439], [7.718, 8.159, 8.989], [2.031, 3.928, 6.717], [3.361, 7.653, 9.793], [0.975, 0.377, 5.837], [0.711, 8.091, 3.012], [1.695, 6.109, 7.748], [10.566, 3.44, 5.382]], "Si": [[9.479, 4.318, 4.546], [1.131, 7.918, 4.542], [3.178, 1.329, 10.094], [9.205, 7.879, 8.477], [8.573, 10.607, 5.978], [3.011, 8.127, 0.039], [6.64, 3.766, 0.326], [7.723, 1.862, 9.732], [3.934, 0.912, 7.224], [4.592, 10.716, 0.598], [6.734, 0.118, 3.654], [0.922, 4.246, 0.414], [3.839, 4.226, 10.996], [7.978, 2.674, 2.678], [9.495, 1.179, 0.622], [7.527, 10.025, 1.154], [6.081, 8.055, 8.778], [6.491, 10.874, 8.205], [11.196, 0.611, 7.044], [2.229, 10.769, 5.331]]}}, "run_times": ["melt and quench on the learned potential PET-MAD-S 1.6 (with VASP's single points, to correct its pressure), 6 runs (97 to 104 atoms): 5,890 to 6,641 s each on 4 vCPUs (AMD EPYC).", "r²SCAN+rVV10 relaxation in VASP, 6 runs (97 to 104 atoms): 266 to 995 s each on 16 vCPUs (AMD EPYC, Intel Xeon).", "r²SCAN response to a field in VASP, 4 runs (97 to 104 atoms): 1,309 to 2,704 s each on 16 vCPUs (AMD EPYC, Intel Xeon).", "r²SCAN+rVV10 force constants in VASP, 4 runs (97 to 104 atoms): 604 to 1,273 s each on 16 vCPUs (AMD EPYC).", "r²SCAN+rVV10 elastic constants in VASP, 6 runs (97 to 104 atoms): 771 to 1,602 s each on 16 vCPUs (AMD EPYC, Intel Xeon).", "HSE06 levels in VASP, 4 runs (97 to 104 atoms): 116 to 199 s each on 16 vCPUs (AMD EPYC).", "r²SCAN optical spectrum in VASP, 4 runs (97 to 104 atoms): 458 to 947 s each on 16 vCPUs (AMD EPYC, Intel Xeon).", "r²SCAN response to a field in VASP (again, by damped steps, as the Born charges had missed their sum rule) (104 atoms): 3,139 s on 16 vCPUs (AMD EPYC)."]}